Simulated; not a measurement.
{"formula": "Rh3S8", "space_group": "R-3", "property": "plasma frequency and Fermi velocity", "method": {"name": "r²SCAN", "program": "The DFT code and BoltzTraP2 26.3.1", "known_error": "In our tests on 28 metals, its plasma frequencies missed the measured ones by 13% in the median and were mostly too high, most of all in the magnets Fe and FeSn, at 1.7 and 2.6 times the measured."}, "notes": ["BoltzTraP2 interpolated the bands from 586 irreducible k-points. The sums over the Fermi surface are at 300 K, without spin–orbit coupling. The plasma frequency is Drude's, unscreened. All electrons are taken to have one mean free path λ, which isn't calculated. Correlations that make electrons heavier are left out."], "structure": {"cell": {"a": 8.088, "c": 9.735}, "sites": [["Rh", "9d", 0.5, 0, 0.5], ["S", "6c", 0, 0, 0.1114], ["S", "18f", 0.0267, 0.2652, 0.3696]], "relaxed_in": "r²SCAN", "starting_structure": "a calculated one from the Alexandria database"}, "values": {"plasma_frequency_eV": 2.13, "rms_fermi_velocity_1e5_m_per_s": 2.63, "resistivity_times_mean_free_path_1e-16_ohm_m2": 32.4, "lowest_plasma_frequency_eV": 1.27, "highest_plasma_frequency_eV": 2.45, "resistivity_times_mean_free_path_along_best_axis_1e-16_ohm_m2": 25.5, "resistivity_times_mean_free_path_along_worst_axis_1e-16_ohm_m2": 69.6}, "ground_state": {"method": "r²SCAN", "program": "dft", "energy_above_hull_meV_per_atom": 0, "magnetic_order": "none"}, "notes_on_the_results": {"notes": ["The plasma frequency is 2.45 eV in the ab plane and 1.27 along c, with a root mean square of 2.13. On their own k-mesh, these sums have 0.42 states per eV and atom at the Fermi level.", "The resistivity times λ is 25.5 × 10⁻¹⁶ Ω m² in the ab plane and 69.6 along c, with a harmonic mean of 32.4."]}, "run_times": {"this_property": ["r²SCAN single point with band energies, 5 runs (11 atoms, 250 k-points): from 8 s (bands at 78 k-points) to 17 s (bands at 320 k-points) on 16 vCPUs (AMD EPYC), summing to 68 s.", "BoltzTraP2, band interpolation and Boltzmann transport, 3 runs (11 atoms, 4 bands): from 2 s (78 irreducible k-points) to 3 s (586 irreducible k-points) on 4 vCPUs (Intel Xeon), summing to 7 s.", "Together these used 19 vCPU-minutes."]}}